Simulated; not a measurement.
{"formula": "TiFeSb", "space_group": "Pnma", "property": "plasma frequency and Fermi velocity", "method": {"name": "r²SCAN", "program": "The DFT code and BoltzTraP2 26.3.1", "known_error": "In our tests on 28 metals, its plasma frequencies missed the measured ones by 13% in the median and were mostly too high, most of all in the magnets Fe and FeSn, at 1.7 and 2.6 times the measured."}, "notes": ["BoltzTraP2 interpolated the bands from 2013 irreducible k-points. The sums over the Fermi surface are at 300 K, without spin–orbit coupling. The plasma frequency is Drude's, unscreened. All electrons are taken to have one mean free path λ, which isn't calculated. Correlations that make electrons heavier are left out.", "These are the figures of the magnetic order that is given, and can change much with that order.", "The remaining notes are on the crystal's structure and ground state.", "r²SCAN puts the magnetic metals Cr, Fe and Co too low in energy beside many of their compounds, so one that has been made can seem unstable, most of all where that element is among its competing phases.", "r²SCAN can give a metal moments that are too large, or that the real one lacks, and can choose the wrong order."], "caution": "The crystal's structure or ground state is in some doubt; see the notes after the results.", "values": {"plasma_frequency_eV": 1.8, "rms_fermi_velocity_1e5_m_per_s": 2.46, "resistivity_times_mean_free_path_1e-16_ohm_m2": 41.1, "lowest_plasma_frequency_eV": 1.53, "highest_plasma_frequency_eV": 1.98, "resistivity_times_mean_free_path_along_best_axis_1e-16_ohm_m2": 33.9, "resistivity_times_mean_free_path_along_worst_axis_1e-16_ohm_m2": 54.0}, "structure": {"cell": {"a": 6.638, "b": 4.239, "c": 7.285}, "sites": [["Ti", "4c", 0.0027, 0.25, 0.241], ["Fe", "4c", 0.1293, 0.25, 0.5743], ["Sb", "4c", 0.2407, 0.25, 0.9112]], "relaxed_in": "r²SCAN", "starting_structure": "a guess, made by putting other elements into a known structure and scaling its cell"}, "ground_state": {"method": "r²SCAN", "program": "dft", "energy_above_hull_meV_per_atom": 113, "magnetic_order": "antiferromagnetic"}, "notes_on_the_results": {"notes": ["The plasma frequency is 1.98 eV along b, 1.87 along a and 1.53 along c, with a root mean square of 1.80. On their own k-mesh, these sums have 0.35 states per eV and atom at the Fermi level.", "The resistivity times λ is 33.9 × 10⁻¹⁶ Ω m² along b, 40.1 along a and 54.0 along c, with a harmonic mean of 41.1.", "The remaining notes are on the crystal's structure and ground state.", "Another structure of this formula, one from the Materials Project in space group F-43m, lies 91 meV per atom below the crystal."]}, "run_times": {"this_property": ["r²SCAN single point with band energies, 10 runs (12 atoms, 432 k-points, spin-polarised): from 42 s (bands at 105 k-points) to 90 s (bands at 320 k-points) on 16 vCPUs, summing to 12 min.", "BoltzTraP2, band interpolation and Boltzmann transport, 4 runs (12 atoms, 12 bands): from 4 s (105 irreducible k-points) to 21 s (2,013 irreducible k-points) on 4 vCPUs (AMD EPYC), summing to 36 s.", "Together these used 3.1 vCPU-hours."]}}